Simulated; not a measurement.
{"material": "Pd₂Si on InAs(001)", "family": "semiconductors under one contact", "design": {"semiconductor": "InAs", "face": "(001)", "contact": "Pd2Si"}, "name": "Pd₂Si on InAs(001)", "semiconductor": "InAs", "semiconductor_face": "(001)", "contact": "Pd2Si", "contact_structure": "Fe₂P type", "contact_space_group": "P-62m", "spin": "none, so any magnetic order is left out", "terminating_element": null, "segregated_element": null, "method": "Periodic cells of alternating semiconductor and contact, each with two interfaces and its own orientation of the contact, which takes the strain. The learned potential PET-MAD chose each cell's endings and arrangement. Our DFT code then relaxed all but the semiconductor's middle in r²SCAN (PAW, 480 eV). A barrier joins r²SCAN's Fermi level to the bulk's HSE06 band edges through the electrostatic potential in that middle, with spin–orbit coupling in the valence edge. It and the interface energy are means of the cell's two interfaces. The interface energy is against the bulk semiconductor and the strained contact, whose strain energy is the learned potential's, at the chemical potentials given, which are in the middle of any range that is left free, and against the pure element for any added atoms. That with no reservoir has each cell at the potentials that favour it least, of those that the two crystals allow. A relaxation has settled once its forces are under 0.12 eV/Å and the next step promises under 0.03 eV, or once they are under 0.35 eV/Å and two steps have gained under 0.03 eV.", "check_against_measurements": {"summary": "The calculated electron barriers were compared with 84 published values, for cleanly laid metals and a few silicides on 16 semiconductors, and their difference between two semiconductors under one contact was 0.42 eV off (root mean square), or 0.38 eV without two partly finished cases. Diamond, SiC, GaN and ZnO were then set aside, as their barriers had been 0.6 to 1.2 eV off in separate checks of changing the contact, and on the other eleven it was 0.30 eV off, against 0.58 eV for predicting none, with barriers that were 0.16 eV too low on average, and nearly 0.4 eV on ZnS, ZnTe and CdTe. The difference between two contacts on one III–V crystal was worse than predicting none, and so was that between two nitrides or other such compounds on Si or Ge. On Ge, counting a later comparison, six of the seven contacts that were calculated under 0.35 eV measure 0.49 to 0.60. The ordered alloys, InAs, GaSb, AlSb, AlP, BP, BAs, BeTe, CdSe, the polar faces of CdS, compound contacts on any of these but Si and Ge, hole barriers, interface energies and the effect of changing the face are unchecked.", "properties": {"electron barrier": {"bar": "missed, with an error in a change of 0.42 eV, against a bar of 0.40 and 1.50 for predicting no change, once two partly finished cases are counted", "least_change_taken_as_resolved": "0.45 eV"}}, "failed": {"a barrier's change between two contacts on one III–V crystal": "an error in a change of 0.22 eV, against a bar of 0.40 and 0.17 for predicting no change", "a barrier's change between two nitrides or other such compounds on Si or Ge": "an error in a change of 0.36 eV, against a bar of 0.40 and 0.26 for predicting no change"}}, "notes": ["arsenic's chemical potential is against its layers as r²SCAN relaxed them, which lie much further apart than in grey arsenic", "every interface is clean and at 0 K; the search lets the outer 3 to 4 Å of each crystal mix, which for a reactive metal can take up most or all of the contact, as that may be only 11 Å thick", "the search is short and can miss the lowest arrangement, and the barriers have no image lowering or band bending", "the k-mesh is shifted to leave out the zone's centre, so states at a band's very edge aren't sampled; a negative barrier means that the Fermi level lies in the band, and its size is rough", "VASP supplied the band edges' small steps from the k-mesh to the true extrema, and the spin–orbit shift"], "caution": "Some of these results are doubtful; see the notes after them.", "electron_barrier_eV": -0.4, "hole_barrier_eV": 0.65, "hse06_band_gap_eV": 0.25, "interface_energy_J_per_m2": 0.78, "interface_energy_with_no_reservoir_J_per_m2": 1.37, "values_are": "means over the cells", "cells_without_a_result": 0, "barrier_standard_error_eV": 0.08, "barrier_standard_error_is": "from the 0.14 eV by which such a contact's cells usually scatter", "chemical_potentials_against_the_elements_eV": {"In": -0.39, "As": -0.39, "Pd": -0.52, "Si": -1.04}, "cells": [{"contact_face": "(10-10)", "contact_strains_percent": [2.3, -3.4], "area_angstrom2": 111.9, "formula": "As48In52Pd83Si35", "electron_barrier_eV": -0.38, "hole_barrier_eV": 0.63, "interface_energy_J_per_m2": 0.75, "rough_electron_barriers_at_the_semiconductors_upper_and_lower_faces_from_the_field_in_its_middle_eV": [-0.44, -0.31], "k_mesh": [4, 2, 1], "largest_force_eV_per_angstrom": 0.06, "relaxation_settled": true, "thickest_mixed_layer_angstrom": 0.6, "contact_atoms": 118, "contact_atoms_over_3.6_angstrom_from_the_semiconductors": 76, "structure_from_the_learned_potential": {"lattice_angstrom": [[4.319, 8.638, 0.0], [-8.638, 8.638, 0.0], [2.319, -6.324, 40.022]], "species": ["Pd", "Pd", "Pd", "Pd", "Pd", "Pd", "Pd", "Pd", "Pd", "Pd", "Pd", "Si", "Si", "Pd", "Pd", "Si", "Si", "Pd", "Pd", "Si", "Pd", "Pd", "Pd", "Pd", "Pd", "In", "In", "In", "In", "Pd", "Pd", "As", "As", "As", "As", "As", "As", "In", "In", "In", "In", "In", "In", "As", "As", "As", "As", "As", "As", "In", "In", "In", "In", "In", "In", "As", "As", "As", "As", "As", "As", "In", "In", "In", "In", "In", "In", "As", "As", "As", "As", "As", "As", "In", "In", "In", "In", "In", "In", "As", "As", "As", "As", "As", "As", "In", "In", "In", "In", "In", "In", "As", "As", "As", "As", "As", "As", "In", "In", "In", "In", "In", "In", "As", "As", "As", "As", "As", "As", "In", "In", "In", "In", "In", "In", "As", "As", "As", "As", "As", "As", "In", "Pd", "In", "Pd", "In", "In", "In", "In", "Pd", "Pd", "Pd", "Pd", "Pd", "Pd", "Pd", "Pd", "Pd", "Si", "Si", "Si", "Si", "Si", "Pd", "Pd", "Pd", "Pd", "Pd", "Pd", "Pd", "Pd", "Pd", "Pd", "Si", "Si", "Si", "Si", "Si", "Pd", "Pd", "Pd", "Pd", "Pd", "Pd", "Pd", "Pd", "Pd", "Pd", "Si", "Si", "Si", "Si", "Si", "Pd", "Pd", "Pd", "Pd", "Pd", "Pd", "Pd", "Pd", "Pd", "Pd", "Si", "Si", "Si", "Si", "Si", "Pd", "Pd", "Pd", "Pd", "Pd", "Pd", "Pd", "Pd", "Pd", "Pd", "Si", "Si", "Si", "Si", "Si", "Pd", "Pd", "Pd", "Pd", "Pd", "Pd", "Pd", "Pd", "Pd", "Pd", "Si", "Si", "Si", "Si", "Si"], "cartesian_positions_angstrom": [[0.935, 9.187, -14.994], [1.857, 5.564, -14.972], [-4.183, 4.086, -14.936], [-5.921, 11.018, -14.958], [-4.986, 7.555, -14.952], [-0.257, 6.882, -13.91], [-1.175, 10.486, -13.848], [-1.929, 14.054, -13.757], [0.606, 3.472, -13.6], [-7.179, 8.752, -13.742], [-1.112, 1.203, -13.54], [-4.635, 9.537, -13.527], [2.129, 7.624, -13.518], [-3.629, 11.776, -13.453], [-4.524, 14.93, -13.459], [1.124, 11.096, -13.398], [-3.905, 6.024, -13.306], [-2.645, 8.141, -13.32], [-1.938, 4.602, -13.248], [-5.724, 12.837, -13.146], [0.667, 8.902, -12.094], [1.59, 5.825, -11.974], [-4.509, 4.004, -11.995], [-5.063, 7.745, -12.006], [-5.647, 10.777, -11.736], [-1.086, 6.57, -11.37], [-2.332, 10.69, -11.392], [0.416, 1.833, -11.384], [-3.003, 15.012, -11.307], [3.38, 7.984, -11.338], [-2.153, 2.538, -11.234], [-6.497, 12.79, -10.184], [-2.238, 8.537, -9.93], [-6.34, 8.733, -10.042], [-2.084, 4.52, -9.904], [1.873, 9.185, -9.883], [-2.129, 12.926, -9.93], [-4.394, 17.166, -8.538], [0.104, 4.196, -8.42], [-4.43, 12.918, -8.484], [-0.195, 8.665, -8.239], [-4.336, 8.654, -8.301], [-4.286, 4.406, -8.4], [0.005, 2.044, -6.91], [0.02, 6.413, -6.893], [-0.002, 10.881, -6.86], [-4.324, 6.5, -6.833], [-4.32, 10.836, -6.864], [-4.324, 15.073, -6.934], [-6.478, 6.478, -5.344], [-6.478, 10.797, -5.344], [2.16, 6.478, -5.344], [-2.16, 2.16, -5.344], [-2.16, 6.478, -5.344], [-2.16, 10.797, -5.344], [-6.478, 8.638, -3.818], [-6.478, 12.957, -3.818], [2.16, 8.638, -3.818], [-2.16, 4.319, -3.818], [-2.16, 8.638, -3.818], [-2.16, 12.957, -3.818], [0.0, 12.957, -2.29], [-4.319, 8.638, -2.29], [-4.319, 12.957, -2.29], [-4.319, 17.276, -2.29], [0.0, 4.319, -2.29], [0.0, 8.638, -2.29], [-4.319, 6.478, -0.764], [-4.319, 10.797, -0.764], [-4.319, 15.116, -0.764], [0.0, 2.16, -0.764], [0.0, 6.478, -0.764], [0.0, 10.797, -0.764], [-2.16, 2.16, 0.764], [-2.16, 6.478, 0.764], [-2.16, 10.797, 0.764], [-2.16, 15.116, 0.764], [-6.478, 10.797, 0.764], [2.16, 6.478, 0.764], [-2.16, 4.319, 2.29], [-2.16, 8.638, 2.29], [-2.16, 12.957, 2.29], [-6.478, 8.638, 2.29], [-6.478, 12.957, 2.29], [2.16, 8.638, 2.29], [-4.319, 17.276, 3.818], [0.0, 4.319, 3.818], [0.0, 8.638, 3.818], [0.0, 12.957, 3.818], [-4.319, 8.638, 3.818], [-4.319, 12.957, 3.818], [0.0, 2.16, 5.344], [0.0, 6.478, 5.344], [0.0, 10.797, 5.344], [-4.319, 6.478, 5.344], [-4.319, 10.797, 5.344], [-4.319, 15.116, 5.344], [-2.159, 15.117, 6.856], [-6.486, 10.761, 6.863], [2.159, 6.45, 6.824], [2.167, 10.812, 6.848], [-2.162, 6.55, 6.853], [-2.162, 10.813, 6.886], [2.192, 8.61, 8.332], [-6.456, 12.937, 8.368], [-2.174, 4.369, 8.356], [-2.239, 12.989, 8.433], [-6.464, 8.608, 8.441], [-2.17, 8.665, 8.479], [0.004, 4.414, 9.812], [-4.343, 4.473, 9.826], [0.082, 8.67, 9.874], [-4.339, 16.977, 9.883], [-4.347, 8.735, 10.022], [-4.396, 12.938, 10.002], [-0.207, 2.045, 11.283], [0.215, 10.934, 11.377], [-4.329, 6.516, 11.565], [0.364, 6.494, 11.538], [-4.353, 10.868, 11.641], [-4.474, 15.002, 11.758], [-1.943, 6.678, 12.807], [-2.079, 2.64, 12.862], [-2.002, 10.921, 12.903], [3.317, 8.582, 12.98], [-7.031, 9.437, 13.028], [-2.219, 14.411, 13.116], [0.468, 3.941, 13.17], [0.591, 9.11, 13.45], [2.27, 6.031, 13.518], [-3.856, 4.649, 13.806], [-4.668, 8.042, 13.815], [-5.448, 11.55, 13.831], [-2.042, 8.699, 14.775], [-2.951, 12.322, 15.012], [-1.287, 5.166, 15.063], [-3.828, 15.722, 15.075], [-0.408, 1.852, 15.092], [-5.005, 13.544, 15.166], [-4.073, 10.044, 15.162], [-2.504, 3.066, 15.183], [2.762, 8.283, 15.263], [-3.299, 6.547, 15.287], [-0.53, 11.006, 15.44], [0.38, 7.482, 15.54], [-6.508, 9.369, 15.648], [-5.663, 5.917, 15.662], [1.288, 4.162, 15.653], [-5.199, 11.569, 16.744], [1.57, 9.795, 16.724], [2.519, 6.373, 16.756], [-4.358, 8.142, 16.755], [-3.571, 4.565, 16.768], [-6.73, 7.466, 17.138], [1.062, 2.256, 17.148], [0.168, 5.645, 17.141], [-0.706, 9.087, 17.032], [-1.556, 12.572, 17.09], [-2.757, 10.395, 17.31], [-3.674, 13.883, 17.395], [4.048, 8.699, 17.431], [-1.132, 3.437, 17.425], [-1.949, 6.922, 17.357], [-5.869, 9.528, 18.698], [1.9, 4.334, 18.691], [1.03, 7.784, 18.678], [0.148, 11.221, 18.678], [-5.012, 6.071, 18.676], [-3.668, 8.236, 19.023], [-4.534, 11.715, 19.01], [3.243, 6.534, 19.018], [2.369, 9.991, 19.002], [-2.805, 4.744, 19.021], [-1.434, 8.935, 19.348], [-2.304, 12.397, 19.372], [-3.17, 15.867, 19.398], [0.282, 2.042, 19.42], [-0.585, 5.471, 19.402], [-5.114, 7.856, 20.908], [-5.981, 11.336, 20.907], [1.8, 6.173, 20.899], [0.942, 9.628, 20.896], [-4.253, 4.429, 20.895], [-1.092, 10.891, 20.874], [-1.978, 14.331, 20.89], [-7.126, 9.159, 20.909], [0.641, 3.991, 20.921], [-0.225, 7.462, 20.883], [-3.477, 10.185, 20.81], [-4.334, 13.647, 20.867], [3.443, 8.484, 20.899], [-1.733, 3.302, 20.961], [-2.597, 6.757, 20.865], [-1.457, 8.972, 22.371], [-2.346, 12.328, 22.391], [-3.201, 15.842, 22.396], [0.294, 2.005, 22.408], [-0.575, 5.522, 22.377], [-3.686, 8.202, 22.8], [-4.575, 11.673, 22.79], [3.203, 6.55, 22.804], [2.372, 9.993, 22.798], [-2.832, 4.877, 22.794], [0.164, 11.271, 23.118], [-5.127, 5.978, 23.1], [-5.868, 9.465, 23.117], [1.874, 4.359, 23.114], [1.018, 7.83, 23.114], [-2.97, 10.278, 24.32], [-3.82, 13.814, 24.313], [4.044, 8.609, 24.402], [-1.146, 3.51, 24.321], [-1.984, 6.96, 24.276], [-0.69, 9.209, 24.665], [-1.57, 12.599, 24.663], [-6.795, 7.237, 24.729], [0.983, 2.191, 24.678], [0.171, 5.805, 24.657]]}, "structure_relaxed_in_r2scan": {"lattice_angstrom": [[4.319, 8.638, 0.0], [-8.638, 8.638, 0.0], [2.323, -6.318, 40.025]], "species": ["Pd", "Pd", "Pd", "Pd", "Pd", "Pd", "Pd", "Pd", "Pd", "Pd", "Pd", "Si", "Si", "Pd", "Pd", "Si", "Si", "Pd", "Pd", "Si", "Pd", "Pd", "Pd", "Pd", "Pd", "In", "In", "In", "In", "Pd", "Pd", "As", "As", "As", "As", "As", "As", "In", "In", "In", "In", "In", "In", "As", "As", "As", "As", "As", "As", "In", "In", "In", "In", "In", "In", "As", "As", "As", "As", "As", "As", "In", "In", "In", "In", "In", "In", "As", "As", "As", "As", "As", "As", "In", "In", "In", "In", "In", "In", "As", "As", "As", "As", "As", "As", "In", "In", "In", "In", "In", "In", "As", "As", "As", "As", "As", "As", "In", "In", "In", "In", "In", "In", "As", "As", "As", "As", "As", "As", "In", "In", "In", "In", "In", "In", "As", "As", "As", "As", "As", "As", "In", "Pd", "In", "Pd", "In", "In", "In", "In", "Pd", "Pd", "Pd", "Pd", "Pd", "Pd", "Pd", "Pd", "Pd", "Si", "Si", "Si", "Si", "Si", "Pd", "Pd", "Pd", "Pd", "Pd", "Pd", "Pd", "Pd", "Pd", "Pd", "Si", "Si", "Si", "Si", "Si", "Pd", "Pd", "Pd", "Pd", "Pd", "Pd", "Pd", "Pd", "Pd", "Pd", "Si", "Si", "Si", "Si", "Si", "Pd", "Pd", "Pd", "Pd", "Pd", "Pd", "Pd", "Pd", "Pd", "Pd", "Si", "Si", "Si", "Si", "Si", "Pd", "Pd", "Pd", "Pd", "Pd", "Pd", "Pd", "Pd", "Pd", "Pd", "Si", "Si", "Si", "Si", "Si", "Pd", "Pd", "Pd", "Pd", "Pd", "Pd", "Pd", "Pd", "Pd", "Pd", "Si", "Si", "Si", "Si", "Si"], "cartesian_positions_angstrom": [[0.94, 9.192, -14.989], [1.842, 5.588, -14.975], [-4.181, 4.066, -14.94], [-5.923, 10.976, -14.963], [-4.989, 7.552, -14.962], [-0.286, 6.902, -13.922], [-1.17, 10.475, -13.828], [-1.942, 14.033, -13.797], [0.591, 3.466, -13.674], [-7.166, 8.748, -13.776], [-1.087, 1.164, -13.494], [-4.646, 9.532, -13.525], [2.121, 7.606, -13.547], [-3.627, 11.765, -13.436], [-4.519, 14.952, -13.454], [1.138, 11.085, -13.401], [-3.913, 6.006, -13.362], [-2.677, 8.139, -13.347], [-1.927, 4.627, -13.238], [-5.724, 12.827, -13.218], [0.723, 8.902, -12.101], [1.619, 5.827, -11.998], [-4.49, 4.022, -12.022], [-5.064, 7.728, -11.992], [-5.648, 10.762, -11.729], [-1.034, 6.611, -11.348], [-2.365, 10.697, -11.362], [0.393, 1.918, -11.372], [-2.998, 14.993, -11.306], [3.397, 7.966, -11.298], [-2.203, 2.558, -11.211], [-6.505, 12.784, -10.169], [-2.252, 8.55, -9.888], [-6.333, 8.748, -10.054], [-2.1, 4.583, -9.909], [1.864, 9.167, -9.873], [-2.103, 12.931, -9.91], [-4.38, 17.162, -8.573], [0.088, 4.178, -8.439], [-4.418, 12.905, -8.502], [-0.188, 8.658, -8.241], [-4.358, 8.662, -8.308], [-4.274, 4.421, -8.392], [-0.001, 2.03, -6.903], [0.018, 6.401, -6.887], [-0.001, 10.88, -6.849], [-4.326, 6.512, -6.813], [-4.322, 10.839, -6.847], [-4.325, 15.073, -6.93], [-6.478, 6.478, -5.344], [-6.478, 10.797, -5.344], [2.16, 6.478, -5.344], [-2.16, 2.16, -5.344], [-2.16, 6.478, -5.344], [-2.16, 10.797, -5.344], [-6.478, 8.638, -3.818], [-6.478, 12.957, -3.818], [2.16, 8.638, -3.818], [-2.16, 4.319, -3.818], [-2.16, 8.638, -3.818], [-2.16, 12.957, -3.818], [0.0, 12.957, -2.29], [-4.319, 8.638, -2.29], [-4.319, 12.957, -2.29], [-4.319, 17.276, -2.29], [0.0, 4.319, -2.29], [0.0, 8.638, -2.29], [-4.319, 6.478, -0.764], [-4.319, 10.797, -0.764], [-4.319, 15.116, -0.764], [0.0, 2.16, -0.764], [0.0, 6.478, -0.764], [0.0, 10.797, -0.764], [-2.16, 2.16, 0.764], [-2.16, 6.478, 0.764], [-2.16, 10.797, 0.764], [-2.16, 15.116, 0.764], [-6.478, 10.797, 0.764], [2.16, 6.478, 0.764], [-2.16, 4.319, 2.29], [-2.16, 8.638, 2.29], [-2.16, 12.957, 2.29], [-6.478, 8.638, 2.29], [-6.478, 12.957, 2.29], [2.16, 8.638, 2.29], [-4.319, 17.276, 3.818], [0.0, 4.319, 3.818], [0.0, 8.638, 3.818], [0.0, 12.957, 3.818], [-4.319, 8.638, 3.818], [-4.319, 12.957, 3.818], [0.0, 2.16, 5.344], [0.0, 6.478, 5.344], [0.0, 10.797, 5.344], [-4.319, 6.478, 5.344], [-4.319, 10.797, 5.344], [-4.319, 15.116, 5.344], [-2.157, 15.108, 6.868], [-6.486, 10.762, 6.874], [2.158, 6.455, 6.834], [2.167, 10.809, 6.858], [-2.165, 6.548, 6.863], [-2.162, 10.805, 6.897], [2.176, 8.615, 8.332], [-6.469, 12.947, 8.356], [-2.184, 4.365, 8.35], [-2.224, 12.98, 8.432], [-6.501, 8.604, 8.422], [-2.195, 8.658, 8.463], [-0.012, 4.42, 9.828], [-4.331, 4.441, 9.87], [0.052, 8.667, 9.874], [-4.366, 17.005, 9.912], [-4.383, 8.725, 10.007], [-4.398, 12.957, 9.997], [-0.129, 2.084, 11.282], [0.139, 10.884, 11.406], [-4.322, 6.518, 11.563], [0.319, 6.516, 11.502], [-4.38, 10.857, 11.568], [-4.45, 15.014, 11.751], [-1.947, 6.714, 12.827], [-2.068, 2.573, 12.858], [-2.089, 10.815, 12.903], [3.384, 8.544, 13.045], [-6.998, 9.474, 13.029], [-2.209, 14.381, 13.129], [0.443, 3.953, 13.212], [0.612, 9.057, 13.447], [2.306, 6.0, 13.531], [-3.79, 4.679, 13.824], [-4.67, 8.026, 13.84], [-5.426, 11.562, 13.819], [-2.062, 8.719, 14.831], [-2.937, 12.332, 15.001], [-1.268, 5.214, 15.087], [-3.823, 15.71, 15.093], [-0.405, 1.841, 15.103], [-4.998, 13.534, 15.18], [-4.076, 10.05, 15.171], [-2.484, 3.088, 15.166], [2.763, 8.279, 15.301], [-3.288, 6.549, 15.307], [-0.506, 11.041, 15.463], [0.39, 7.522, 15.587], [-6.503, 9.367, 15.666], [-5.653, 5.925, 15.693], [1.293, 4.14, 15.691], [-5.173, 11.569, 16.751], [1.599, 9.83, 16.74], [2.525, 6.365, 16.76], [-4.334, 8.153, 16.763], [-3.551, 4.57, 16.787], [-6.723, 7.475, 17.155], [1.07, 2.245, 17.168], [0.172, 5.64, 17.152], [-0.694, 9.12, 17.044], [-1.552, 12.586, 17.104], [-2.737, 10.413, 17.303], [-3.66, 13.888, 17.388], [4.058, 8.691, 17.432], [-1.106, 3.453, 17.412], [-1.925, 6.929, 17.351], [-5.85, 9.539, 18.7], [1.934, 4.348, 18.693], [1.026, 7.795, 18.669], [0.151, 11.222, 18.687], [-4.995, 6.082, 18.68], [-3.675, 8.248, 19.042], [-4.537, 11.718, 19.029], [3.242, 6.582, 19.033], [2.378, 10.017, 19.024], [-2.792, 4.746, 19.036], [-1.445, 8.935, 19.351], [-2.305, 12.389, 19.372], [-3.165, 15.865, 19.406], [0.286, 2.044, 19.421], [-0.574, 5.463, 19.402], [-5.117, 7.843, 20.915], [-5.988, 11.333, 20.911], [1.806, 6.18, 20.904], [0.939, 9.611, 20.888], [-4.255, 4.429, 20.894], [-1.097, 10.888, 20.885], [-1.974, 14.322, 20.891], [-7.122, 9.153, 20.917], [0.649, 3.994, 20.924], [-0.22, 7.458, 20.874], [-3.47, 10.195, 20.815], [-4.331, 13.647, 20.823], [3.46, 8.495, 20.914], [-1.728, 3.308, 20.978], [-2.587, 6.76, 20.851], [-1.46, 8.951, 22.366], [-2.356, 12.342, 22.398], [-3.201, 15.817, 22.403], [0.299, 2.014, 22.413], [-0.569, 5.53, 22.374], [-3.683, 8.186, 22.798], [-4.577, 11.672, 22.787], [3.208, 6.553, 22.811], [2.374, 10.009, 22.785], [-2.826, 4.888, 22.788], [0.164, 11.263, 23.096], [-5.116, 5.972, 23.121], [-5.848, 9.475, 23.095], [1.894, 4.376, 23.117], [1.03, 7.847, 23.124], [-2.977, 10.271, 24.305], [-3.803, 13.812, 24.374], [4.031, 8.61, 24.383], [-1.142, 3.519, 24.327], [-2.013, 6.939, 24.298], [-0.71, 9.2, 24.658], [-1.576, 12.577, 24.666], [-6.81, 7.27, 24.718], [0.983, 2.215, 24.67], [0.156, 5.786, 24.657]]}}, {"contact_face": "(10-10)", "contact_strains_percent": [5.5, -2.5], "area_angstrom2": 93.3, "formula": "As40In45Pd73Si32", "electron_barrier_eV": -0.45, "hole_barrier_eV": 0.69, "interface_energy_J_per_m2": 0.77, "k_mesh": [4, 4, 1], "largest_force_eV_per_angstrom": 0.05, "relaxation_settled": true, "thickest_mixed_layer_angstrom": 0.3, "contact_atoms": 105, "contact_atoms_over_3.6_angstrom_from_the_semiconductors": 75, "structure_from_the_learned_potential": {"lattice_angstrom": [[4.319, 8.638, 0.0], [-8.638, 4.319, 0.0], [-4.298, -2.049, 41.851]], "species": ["Pd", "Pd", "Pd", "Pd", "Si", "Si", "Si", "Si", "Pd", "Pd", "Pd", "Pd", "Pd", "Pd", "Pd", "In", "In", "In", "In", "Pd", "Pd", "In", "As", "As", "As", "As", "As", "In", "In", "In", "In", "In", "As", "As", "As", "As", "As", "In", "In", "In", "In", "In", "As", "As", "As", "As", "As", "In", "In", "In", "In", "In", "As", "As", "As", "As", "As", "In", "In", "In", "In", "In", "As", "As", "As", "As", "As", "In", "In", "In", "In", "In", "As", "As", "As", "As", "As", "In", "In", "In", "In", "In", "As", "As", "As", "As", "As", "In", "In", "In", "In", "In", "As", "As", "As", "As", "As", "In", "In", "In", "In", "In", "Pd", "Pd", "Pd", "Pd", "Pd", "Pd", "Si", "Si", "Pd", "Pd", "Si", "Si", "Pd", "Pd", "Pd", "Pd", "Pd", "Pd", "Pd", "Pd", "Si", "Si", "Si", "Si", "Pd", "Pd", "Pd", "Pd", "Pd", "Pd", "Pd", "Pd", "Si", "Si", "Si", "Si", "Pd", "Pd", "Pd", "Pd", "Pd", "Pd", "Pd", "Pd", "Si", "Si", "Si", "Si", "Pd", "Pd", "Pd", "Pd", "Pd", "Pd", "Pd", "Pd", "Si", "Si", "Si", "Si", "Pd", "Pd", "Pd", "Pd", "Pd", "Pd", "Pd", "Pd", "Si", "Si", "Si", "Si", "Pd", "Pd", "Pd", "Pd", "Pd", "Pd", "Pd", "Pd", "Si", "Si", "Si", "Si", "Pd", "Pd", "Pd", "Pd"], "cartesian_positions_angstrom": [[1.203, 10.027, -14.197], [-0.036, 2.372, -14.182], [-5.485, 7.727, -14.094], [-2.232, 8.905, -13.979], [2.001, 7.657, -13.941], [-1.398, 6.549, -13.807], [-7.927, 4.172, -13.877], [-4.568, 5.351, -13.819], [-2.338, 4.333, -13.447], [-5.552, 3.06, -13.557], [0.793, 5.388, -13.553], [-4.628, 10.537, -13.352], [0.096, 8.014, -12.516], [3.309, 8.933, -12.346], [-6.685, 5.577, -12.41], [-4.482, 7.472, -11.631], [0.178, 3.329, -11.712], [-3.122, 2.132, -11.646], [-2.625, 10.488, -11.538], [-1.942, 6.385, -11.483], [-4.267, 4.653, -11.437], [2.153, 6.395, -11.317], [-6.579, 4.216, -10.28], [-2.115, 8.39, -10.003], [2.097, 8.711, -9.968], [-2.046, 4.28, -10.104], [-6.44, 8.54, -9.85], [-4.404, 4.295, -8.55], [-8.616, 4.36, -8.492], [-0.029, 8.665, -8.37], [-4.206, 8.594, -8.288], [0.013, 4.334, -8.273], [-0.008, 10.844, -6.913], [-4.319, 6.384, -6.898], [-4.306, 10.837, -6.916], [0.001, 2.124, -6.874], [-0.002, 6.521, -6.853], [2.16, 6.478, -5.344], [-2.16, 2.16, -5.344], [-2.16, 6.478, -5.344], [-2.16, 10.797, -5.344], [-6.478, 6.478, -5.344], [2.16, 8.638, -3.818], [-2.16, 4.319, -3.818], [-2.16, 8.638, -3.818], [-6.478, 4.319, -3.818], [2.16, 4.319, -3.818], [-4.319, 8.638, -2.29], [0.0, 0.0, -2.29], [0.0, 4.319, -2.29], [0.0, 8.638, -2.29], [-4.319, 4.319, -2.29], [-4.319, 10.797, -0.764], [0.0, 2.16, -0.764], [0.0, 6.478, -0.764], [-4.319, 2.16, -0.764], [-4.319, 6.478, -0.764], [-2.16, 6.478, 0.764], [-2.16, 10.797, 0.764], [-6.478, 6.478, 0.764], [2.16, 6.478, 0.764], [-2.16, 2.16, 0.764], [-2.16, 8.638, 2.29], [-6.478, 4.319, 2.29], [2.16, 4.319, 2.29], [2.16, 8.638, 2.29], [-2.16, 4.319, 2.29], [0.0, 4.319, 3.818], [0.0, 8.638, 3.818], [-4.319, 4.319, 3.818], [-4.319, 8.638, 3.818], [4.319, 8.638, 3.818], [0.0, 6.478, 5.344], [-4.319, 2.16, 5.344], [-4.319, 6.478, 5.344], [-4.319, 10.797, 5.344], [0.0, 2.16, 5.344], [-6.479, 6.473, 6.828], [2.166, 6.491, 6.86], [-2.166, 2.198, 6.863], [-2.162, 6.455, 6.862], [-2.163, 10.786, 6.868], [2.131, 4.295, 8.36], [2.202, 8.672, 8.382], [-2.212, 8.607, 8.398], [-6.472, 4.341, 8.386], [-2.134, 4.33, 8.471], [0.002, 8.604, 9.807], [-4.394, 8.608, 9.898], [-4.341, 4.411, 9.939], [0.031, 0.128, 9.924], [0.06, 4.328, 9.983], [-4.478, 10.846, 11.319], [-0.176, 10.709, 11.405], [0.084, 6.532, 11.468], [0.25, 2.177, 11.629], [-4.358, 6.591, 11.72], [-2.246, 2.938, 12.43], [-2.463, 10.617, 12.938], [-1.956, 5.793, 12.974], [2.194, 6.611, 13.087], [-5.752, 4.702, 13.259], [-6.652, 7.166, 13.54], [0.013, 9.029, 13.714], [-3.263, 7.997, 13.773], [-0.736, 1.282, 13.879], [-2.09, 3.955, 15.017], [-4.219, 10.315, 15.212], [-5.168, 8.108, 15.246], [-2.811, 1.602, 15.176], [1.479, 5.13, 15.216], [-4.963, 2.836, 15.147], [0.169, 3.111, 15.083], [-1.869, 9.245, 15.242], [-4.352, 5.717, 15.413], [2.228, 7.884, 15.427], [-1.022, 6.653, 15.452], [-7.382, 4.26, 15.47], [-6.686, 6.762, 16.59], [-0.857, 1.458, 16.675], [-0.004, 8.969, 16.684], [-3.179, 7.881, 16.705], [-2.495, 5.462, 17.003], [-4.606, 11.924, 17.027], [-5.539, 4.358, 17.029], [0.864, 6.613, 17.039], [-3.236, 2.824, 17.398], [-2.292, 10.542, 17.346], [-0.248, 4.192, 17.27], [-5.486, 9.115, 17.579], [2.072, 8.348, 18.485], [-1.167, 7.143, 18.485], [-7.559, 4.899, 18.487], [-4.558, 6.199, 18.501], [-1.208, 2.338, 18.875], [-0.332, 9.798, 18.89], [-6.949, 7.576, 18.863], [-3.366, 8.789, 18.907], [-2.208, 4.626, 19.255], [-5.256, 3.503, 19.258], [1.133, 5.69, 19.25], [-4.313, 11.046, 19.252], [-3.106, 2.287, 20.624], [-2.107, 9.991, 20.788], [0.008, 3.521, 20.771], [-5.328, 8.753, 20.627], [-4.112, 5.121, 20.664], [-7.239, 3.792, 20.757], [-0.786, 5.981, 20.753], [2.411, 7.224, 20.647], [-0.697, 0.784, 20.692], [0.158, 8.271, 20.697], [-6.39, 6.116, 20.734], [-2.895, 7.264, 20.713], [-2.244, 4.602, 22.149], [-5.247, 3.577, 22.146], [1.213, 5.723, 22.153], [-4.389, 11.044, 22.161], [-1.433, 2.226, 22.547], [-0.137, 9.868, 22.52], [-6.665, 7.707, 22.558], [-3.608, 8.728, 22.526], [-4.501, 6.257, 22.815], [-7.648, 4.917, 23.051], [-1.139, 7.126, 23.011], [2.043, 8.398, 22.786], [-3.362, 2.987, 24.093], [-2.193, 10.312, 23.843], [-0.082, 3.799, 23.85], [-5.558, 9.44, 24.125], [-2.524, 5.512, 24.362], [-5.598, 4.493, 24.37], [0.934, 6.621, 24.375], [-4.684, 11.969, 24.397], [-3.305, 7.839, 24.759], [-6.4, 6.799, 24.816], [0.191, 8.979, 24.754], [-1.162, 1.318, 24.824], [-4.28, 5.643, 26.286], [-7.531, 4.625, 26.285], [-0.998, 6.758, 26.033], [2.218, 7.668, 26.33], [-5.142, 8.223, 26.354], [0.265, 2.692, 26.289], [-1.816, 9.268, 26.103], [-3.031, 1.864, 26.332], [-1.792, 4.022, 26.14], [-5.261, 2.909, 26.123], [1.204, 4.941, 26.173], [-3.932, 10.477, 26.129]]}, "structure_relaxed_in_r2scan": {"lattice_angstrom": [[4.319, 8.638, 0.0], [-8.638, 4.319, 0.0], [-4.304, -2.028, 41.829]], "species": ["Pd", "Pd", "Pd", "Pd", "Si", "Si", "Si", "Si", "Pd", "Pd", "Pd", "Pd", "Pd", "Pd", "Pd", "In", "In", "In", "In", "Pd", "Pd", "In", "As", "As", "As", "As", "As", "In", "In", "In", "In", "In", "As", "As", "As", "As", "As", "In", "In", "In", "In", "In", "As", "As", "As", "As", "As", "In", "In", "In", "In", "In", "As", "As", "As", "As", "As", "In", "In", "In", "In", "In", "As", "As", "As", "As", "As", "In", "In", "In", "In", "In", "As", "As", "As", "As", "As", "In", "In", "In", "In", "In", "As", "As", "As", "As", "As", "In", "In", "In", "In", "In", "As", "As", "As", "As", "As", "In", "In", "In", "In", "In", "Pd", "Pd", "Pd", "Pd", "Pd", "Pd", "Si", "Si", "Pd", "Pd", "Si", "Si", "Pd", "Pd", "Pd", "Pd", "Pd", "Pd", "Pd", "Pd", "Si", "Si", "Si", "Si", "Pd", "Pd", "Pd", "Pd", "Pd", "Pd", "Pd", "Pd", "Si", "Si", "Si", "Si", "Pd", "Pd", "Pd", "Pd", "Pd", "Pd", "Pd", "Pd", "Si", "Si", "Si", "Si", "Pd", "Pd", "Pd", "Pd", "Pd", "Pd", "Pd", "Pd", "Si", "Si", "Si", "Si", "Pd", "Pd", "Pd", "Pd", "Pd", "Pd", "Pd", "Pd", "Si", "Si", "Si", "Si", "Pd", "Pd", "Pd", "Pd", "Pd", "Pd", "Pd", "Pd", "Si", "Si", "Si", "Si", "Pd", "Pd", "Pd", "Pd"], "cartesian_positions_angstrom": [[1.188, 9.995, -14.202], [-0.065, 2.364, -14.171], [-5.453, 7.73, -14.117], [-2.192, 8.878, -13.99], [1.99, 7.624, -13.93], [-1.386, 6.528, -13.798], [-7.949, 4.198, -13.896], [-4.581, 5.359, -13.836], [-2.381, 4.342, -13.475], [-5.591, 3.069, -13.535], [0.78, 5.378, -13.55], [-4.572, 10.567, -13.371], [0.113, 7.955, -12.499], [3.299, 8.923, -12.357], [-6.69, 5.576, -12.408], [-4.457, 7.474, -11.683], [0.137, 3.324, -11.725], [-3.114, 2.093, -11.658], [-2.664, 10.56, -11.489], [-1.953, 6.385, -11.464], [-4.257, 4.613, -11.459], [2.192, 6.414, -11.325], [-6.557, 4.245, -10.224], [-2.131, 8.432, -10.014], [2.118, 8.713, -9.919], [-2.054, 4.27, -10.082], [-6.462, 8.534, -9.881], [-4.385, 4.297, -8.564], [-8.615, 4.374, -8.47], [-0.036, 8.672, -8.388], [-4.226, 8.609, -8.314], [0.018, 4.367, -8.29], [-0.009, 10.849, -6.9], [-4.318, 6.394, -6.896], [-4.305, 10.838, -6.895], [0.001, 2.158, -6.856], [-0.006, 6.54, -6.84], [2.16, 6.478, -5.344], [-2.16, 2.16, -5.344], [-2.16, 6.478, -5.344], [-2.16, 10.797, -5.344], [-6.478, 6.478, -5.344], [2.16, 8.638, -3.818], [-2.16, 4.319, -3.818], [-2.16, 8.638, -3.818], [-6.478, 4.319, -3.818], [2.16, 4.319, -3.818], [-4.319, 8.638, -2.29], [0.0, 0.0, -2.29], [0.0, 4.319, -2.29], [0.0, 8.638, -2.29], [-4.319, 4.319, -2.29], [-4.319, 10.797, -0.764], [0.0, 2.16, -0.764], [0.0, 6.478, -0.764], [-4.319, 2.16, -0.764], [-4.319, 6.478, -0.764], [-2.16, 6.478, 0.764], [-2.16, 10.797, 0.764], [-6.478, 6.478, 0.764], [2.16, 6.478, 0.764], [-2.16, 2.16, 0.764], [-2.16, 8.638, 2.29], [-6.478, 4.319, 2.29], [2.16, 4.319, 2.29], [2.16, 8.638, 2.29], [-2.16, 4.319, 2.29], [0.0, 4.319, 3.818], [0.0, 8.638, 3.818], [-4.319, 4.319, 3.818], [-4.319, 8.638, 3.818], [4.319, 8.638, 3.818], [0.0, 6.478, 5.344], [-4.319, 2.16, 5.344], [-4.319, 6.478, 5.344], [-4.319, 10.797, 5.344], [0.0, 2.16, 5.344], [-6.479, 6.475, 6.846], [2.167, 6.493, 6.866], [-2.168, 2.209, 6.885], [-2.162, 6.447, 6.879], [-2.156, 10.794, 6.88], [2.137, 4.311, 8.356], [2.193, 8.67, 8.368], [-2.198, 8.612, 8.38], [-6.463, 4.344, 8.384], [-2.133, 4.334, 8.494], [0.004, 8.579, 9.826], [-4.374, 8.609, 9.902], [-4.349, 4.433, 9.983], [0.026, 0.147, 9.914], [0.081, 4.347, 10.018], [-4.432, 10.867, 11.283], [-0.183, 10.704, 11.376], [0.102, 6.541, 11.52], [0.242, 2.18, 11.602], [-4.364, 6.625, 11.701], [-2.273, 2.873, 12.487], [-2.459, 10.576, 12.959], [-1.968, 5.792, 13.021], [2.285, 6.576, 13.101], [-5.768, 4.699, 13.309], [-6.621, 7.171, 13.486], [0.012, 9.026, 13.73], [-3.301, 7.982, 13.781], [-0.661, 1.302, 13.901], [-2.066, 3.936, 15.032], [-4.22, 10.296, 15.211], [-5.191, 8.091, 15.269], [-2.793, 1.586, 15.212], [1.478, 5.147, 15.207], [-4.963, 2.807, 15.164], [0.224, 3.117, 15.1], [-1.879, 9.212, 15.261], [-4.346, 5.698, 15.446], [2.253, 7.902, 15.442], [-1.048, 6.681, 15.478], [-7.395, 4.254, 15.484], [-6.66, 6.744, 16.615], [-0.868, 1.496, 16.698], [0.014, 8.986, 16.688], [-3.212, 7.881, 16.725], [-2.475, 5.45, 17.015], [-4.588, 11.912, 17.039], [-5.553, 4.336, 17.036], [0.844, 6.616, 17.037], [-3.245, 2.827, 17.425], [-2.293, 10.516, 17.341], [-0.204, 4.195, 17.27], [-5.51, 9.117, 17.59], [2.099, 8.307, 18.44], [-1.184, 7.182, 18.473], [-7.569, 4.898, 18.475], [-4.534, 6.137, 18.487], [-1.226, 2.356, 18.904], [-0.311, 9.823, 18.905], [-6.943, 7.595, 18.89], [-3.417, 8.781, 18.936], [-2.154, 4.645, 19.256], [-5.302, 3.491, 19.265], [1.097, 5.714, 19.253], [-4.289, 11.054, 19.257], [-3.121, 2.342, 20.664], [-2.107, 9.97, 20.782], [0.021, 3.517, 20.779], [-5.35, 8.794, 20.636], [-4.088, 5.055, 20.671], [-7.25, 3.794, 20.771], [-0.789, 6.008, 20.771], [2.429, 7.184, 20.65], [-0.722, 0.768, 20.677], [0.193, 8.27, 20.678], [-6.357, 6.101, 20.725], [-2.916, 7.233, 20.707], [-2.206, 4.623, 22.171], [-5.279, 3.574, 22.173], [1.184, 5.729, 22.169], [-4.372, 11.05, 22.181], [-1.424, 2.225, 22.536], [-0.146, 9.864, 22.504], [-6.668, 7.701, 22.535], [-3.61, 8.721, 22.511], [-4.491, 6.244, 22.822], [-7.652, 4.903, 23.047], [-1.133, 7.121, 23.02], [2.042, 8.399, 22.786], [-3.344, 2.976, 24.072], [-2.19, 10.278, 23.822], [-0.067, 3.767, 23.844], [-5.565, 9.409, 24.091], [-2.517, 5.518, 24.366], [-5.611, 4.498, 24.372], [0.947, 6.646, 24.369], [-4.697, 11.977, 24.396], [-3.3, 7.85, 24.752], [-6.412, 6.796, 24.802], [0.168, 8.99, 24.747], [-1.144, 1.33, 24.813], [-4.297, 5.658, 26.253], [-7.522, 4.609, 26.24], [-1.002, 6.759, 26.016], [2.199, 7.719, 26.33], [-5.148, 8.228, 26.336], [0.282, 2.714, 26.274], [-1.844, 9.288, 26.094], [-3.027, 1.849, 26.316], [-1.804, 4.008, 26.141], [-5.24, 2.904, 26.101], [1.226, 4.971, 26.149], [-3.975, 10.463, 26.107]]}}, {"contact_face": "(10-10)", "contact_strains_percent": [4.7, -5.6], "area_angstrom2": 111.9, "formula": "As47In53Pd82Si35", "electron_barrier_eV": -0.37, "hole_barrier_eV": 0.62, "interface_energy_J_per_m2": 0.83, "k_mesh": [4, 2, 1], "largest_force_eV_per_angstrom": 0.075, "relaxation_settled": true, "thickest_mixed_layer_angstrom": 0.5, "contact_atoms": 117, "contact_atoms_over_3.6_angstrom_from_the_semiconductors": 76, "structure_from_the_learned_potential": {"lattice_angstrom": [[4.319, 4.319, 0.0], [-12.957, 12.957, 0.0], [2.281, 0.249, 40.046]], "species": ["Pd", "Pd", "Pd", "Pd", "Pd", "Pd", "Pd", "Pd", "Pd", "Pd", "Si", "Si", "Si", "Pd", "Si", "Pd", "Si", "Pd", "Pd", "Pd", "Pd", "Pd", "Pd", "Pd", "Pd", "In", "In", "In", "In", "Pd", "In", "As", "As", "As", "As", "As", "In", "In", "In", "In", "In", "In", "As", "As", "As", "As", "As", "As", "In", "In", "In", "In", "In", "In", "As", "As", "As", "As", "As", "As", "In", "In", "In", "In", "In", "In", "As", "As", "As", "As", "As", "As", "In", "In", "In", "In", "In", "In", "As", "As", "As", "As", "As", "As", "In", "In", "In", "In", "In", "In", "As", "As", "As", "As", "As", "As", "In", "In", "In", "In", "In", "In", "As", "As", "As", "As", "As", "As", "In", "In", "In", "In", "In", "In", "As", "As", "As", "As", "As", "As", "In", "Pd", "Pd", "In", "In", "In", "In", "In", "Pd", "Pd", "Pd", "Pd", "Pd", "Pd", "Pd", "Pd", "Si", "Pd", "Si", "Si", "Si", "Si", "Pd", "Pd", "Pd", "Pd", "Pd", "Pd", "Pd", "Pd", "Pd", "Pd", "Si", "Si", "Si", "Si", "Si", "Pd", "Pd", "Pd", "Pd", "Pd", "Pd", "Pd", "Pd", "Pd", "Pd", "Si", "Si", "Si", "Si", "Si", "Pd", "Pd", "Pd", "Pd", "Pd", "Si", "Si", "Si", "Si", "Si", "Pd", "Pd", "Pd", "Pd", "Pd", "Pd", "Pd", "Pd", "Pd", "Pd", "Pd", "Pd", "Pd", "Pd", "Pd", "Si", "Si", "Si", "Si", "Si", "Pd", "Pd", "Pd", "Pd", "Pd", "Pd", "Pd", "Pd", "Pd", "Pd", "Si", "Si", "Si", "Si", "Si"], "cartesian_positions_angstrom": [[-0.931, 5.519, -14.939], [-3.61, 8.211, -14.895], [1.645, 2.94, -14.821], [-6.093, 10.685, -14.796], [-8.751, 13.347, -14.751], [-3.51, 5.626, -14.036], [-0.908, 3.016, -13.786], [-8.634, 10.797, -13.748], [-11.241, 13.409, -13.593], [-6.04, 8.218, -13.554], [-6.89, 12.539, -13.333], [-1.748, 7.312, -13.479], [0.791, 4.77, -13.314], [-1.914, 9.762, -13.344], [-9.551, 15.108, -13.195], [3.264, 4.608, -13.169], [-4.367, 9.91, -13.177], [0.663, 7.206, -13.279], [-4.444, 12.328, -13.13], [-7.125, 14.976, -13.084], [-1.242, 5.412, -12.092], [-3.534, 7.787, -12.004], [1.248, 2.804, -11.924], [-6.338, 10.747, -11.765], [-8.504, 12.908, -11.487], [-4.09, 5.028, -11.536], [-1.651, 2.273, -11.276], [-9.34, 10.332, -11.237], [-6.791, 6.96, -11.165], [-9.054, 15.65, -10.955], [-11.212, 13.112, -10.877], [-6.232, 12.62, -10.051], [2.114, 4.259, -10.057], [-2.25, 8.802, -10.064], [-6.483, 9.11, -9.815], [-2.045, 4.422, -9.804], [-8.64, 13.015, -8.701], [-12.886, 12.822, -8.482], [-4.31, 8.677, -8.373], [-0.04, 8.619, -8.369], [0.13, 4.254, -8.281], [-8.573, 8.688, -8.207], [-8.67, 10.956, -6.919], [-8.638, 15.026, -6.932], [-4.324, 6.491, -6.894], [-4.3, 10.798, -6.817], [0.009, 2.024, -6.906], [0.005, 6.467, -6.864], [-2.16, 10.797, -5.344], [-6.478, 10.797, -5.344], [2.16, 6.478, -5.344], [-2.16, 6.478, -5.344], [-10.797, 10.797, -5.344], [2.16, 2.16, -5.344], [-6.478, 8.638, -3.818], [-6.478, 12.957, -3.818], [-2.16, 4.319, -3.818], [-2.16, 8.638, -3.818], [-10.797, 12.957, -3.818], [2.16, 4.319, -3.818], [0.0, 8.638, -2.29], [-4.319, 8.638, -2.29], [-8.638, 17.276, -2.29], [0.0, 4.319, -2.29], [-4.319, 12.957, -2.29], [-8.638, 12.957, -2.29], [-4.319, 6.478, -0.764], [-4.319, 10.797, -0.764], [0.0, 2.16, -0.764], [0.0, 6.478, -0.764], [-8.638, 10.797, -0.764], [-8.638, 15.116, -0.764], [2.16, 6.478, 0.764], [-2.16, 6.478, 0.764], [-10.797, 10.797, 0.764], [2.16, 2.16, 0.764], [-2.16, 10.797, 0.764], [-6.478, 10.797, 0.764], [-2.16, 4.319, 2.29], [-2.16, 8.638, 2.29], [-10.797, 12.957, 2.29], [2.16, 4.319, 2.29], [-6.478, 8.638, 2.29], [-6.478, 12.957, 2.29], [-8.638, 17.276, 3.818], [0.0, 4.319, 3.818], [-4.319, 12.957, 3.818], [-8.638, 12.957, 3.818], [0.0, 8.638, 3.818], [-4.319, 8.638, 3.818], [0.0, 2.16, 5.344], [0.0, 6.478, 5.344], [-8.638, 10.797, 5.344], [-8.638, 15.116, 5.344], [-4.319, 6.478, 5.344], [-4.319, 10.797, 5.344], [-10.798, 10.791, 6.86], [2.155, 2.1, 6.819], [-2.155, 10.806, 6.898], [-6.482, 10.755, 6.871], [2.163, 6.535, 6.852], [-2.163, 6.545, 6.846], [2.146, 4.295, 8.261], [-6.518, 12.938, 8.383], [-2.169, 4.409, 8.382], [-10.768, 12.947, 8.416], [-6.493, 8.626, 8.48], [-2.075, 8.633, 8.486], [4.269, 4.318, 9.78], [0.044, 4.428, 9.83], [-4.269, 8.594, 9.954], [-4.413, 12.949, 9.948], [-8.623, 12.932, 9.973], [-4.223, 4.289, 10.038], [-0.576, 2.194, 11.15], [-8.597, 15.219, 11.485], [-4.488, 10.773, 11.517], [-8.945, 10.769, 11.574], [1.203, 6.303, 11.568], [-4.153, 6.467, 11.732], [-6.45, 7.427, 12.564], [0.241, 8.304, 12.81], [-10.972, 11.22, 12.922], [-1.502, 4.89, 13.064], [-6.817, 10.412, 13.181], [-9.467, 13.303, 13.304], [0.91, 2.59, 13.286], [-2.45, 7.958, 13.425], [-9.319, 16.011, 13.863], [1.108, 5.532, 13.918], [-4.138, 10.716, 14.073], [-6.695, 13.106, 14.096], [-6.551, 8.34, 15.137], [-9.123, 10.912, 15.141], [-4.006, 5.733, 15.079], [-11.685, 13.459, 15.124], [0.511, 7.631, 15.205], [-1.353, 3.117, 15.209], [-7.25, 15.321, 15.293], [3.138, 5.014, 15.256], [-4.66, 12.778, 15.359], [-2.08, 10.227, 15.385], [-1.24, 5.913, 15.648], [-3.781, 8.442, 15.781], [1.404, 3.283, 15.786], [-6.404, 11.015, 15.866], [-8.953, 13.634, 15.882], [-9.018, 16.182, 16.815], [1.292, 5.829, 16.786], [-1.244, 8.39, 16.817], [-3.858, 10.993, 16.889], [-6.425, 13.583, 16.912], [-8.133, 11.87, 17.292], [-10.742, 14.492, 17.253], [-0.374, 4.157, 17.211], [-2.954, 6.685, 17.193], [-5.536, 9.283, 17.272], [-10.649, 11.967, 17.578], [-0.292, 1.586, 17.54], [-2.871, 4.209, 17.517], [-5.468, 6.797, 17.554], [-8.065, 9.371, 17.594], [-8.449, 14.167, 18.849], [1.919, 3.785, 18.78], [-0.691, 6.389, 18.775], [-3.266, 8.989, 18.812], [-5.869, 11.589, 18.871], [-5.94, 14.101, 19.174], [-8.528, 16.682, 19.094], [1.839, 6.32, 19.049], [-0.736, 8.908, 19.086], [-3.348, 11.513, 19.148], [-8.626, 11.4, 19.577], [-11.214, 13.978, 19.538], [-0.855, 3.618, 19.495], [-3.445, 6.218, 19.499], [-6.047, 8.827, 19.56], [-9.352, 13.258, 21.061], [1.026, 2.886, 20.996], [-1.578, 5.494, 20.982], [-4.186, 8.095, 21.007], [-6.77, 10.683, 21.086], [-6.933, 13.101, 21.094], [-9.505, 15.681, 21.026], [0.858, 5.316, 20.961], [-1.753, 7.929, 20.984], [-4.349, 10.523, 21.06], [-11.056, 11.546, 21.049], [-0.688, 1.174, 21.004], [-3.292, 3.778, 21.006], [-5.896, 6.385, 21.007], [-8.482, 8.972, 21.072], [-8.629, 11.392, 22.592], [-11.209, 13.973, 22.533], [-0.838, 3.617, 22.456], [-3.456, 6.229, 22.462], [-6.053, 8.828, 22.559], [-5.945, 14.101, 23.016], [-8.507, 16.66, 22.952], [1.863, 6.3, 22.866], [-0.774, 8.936, 22.892], [-3.358, 11.523, 22.978], [-8.467, 14.141, 23.293], [1.926, 3.768, 23.2], [-0.666, 6.415, 23.147], [-3.303, 8.978, 23.21], [-5.857, 11.592, 23.312], [-10.64, 11.978, 24.552], [-0.269, 1.573, 24.464], [-2.916, 4.167, 24.363], [-5.467, 6.822, 24.459], [-8.052, 9.38, 24.57], [-8.16, 11.908, 24.9], [-10.697, 14.455, 24.847], [-0.328, 4.069, 24.714], [-3.02, 6.826, 24.726], [-5.503, 9.268, 24.877]]}, "structure_relaxed_in_r2scan": {"lattice_angstrom": [[4.319, 4.319, 0.0], [-12.957, 12.957, 0.0], [2.24, 0.2, 40.057]], "species": ["Pd", "Pd", "Pd", "Pd", "Pd", "Pd", "Pd", "Pd", "Pd", "Pd", "Si", "Si", "Si", "Pd", "Si", "Pd", "Si", "Pd", "Pd", "Pd", "Pd", "Pd", "Pd", "Pd", "Pd", "In", "In", "In", "In", "Pd", "In", "As", "As", "As", "As", "As", "In", "In", "In", "In", "In", "In", "As", "As", "As", "As", "As", "As", "In", "In", "In", "In", "In", "In", "As", "As", "As", "As", "As", "As", "In", "In", "In", "In", "In", "In", "As", "As", "As", "As", "As", "As", "In", "In", "In", "In", "In", "In", "As", "As", "As", "As", "As", "As", "In", "In", "In", "In", "In", "In", "As", "As", "As", "As", "As", "As", "In", "In", "In", "In", "In", "In", "As", "As", "As", "As", "As", "As", "In", "In", "In", "In", "In", "In", "As", "As", "As", "As", "As", "As", "In", "Pd", "Pd", "In", "In", "In", "In", "In", "Pd", "Pd", "Pd", "Pd", "Pd", "Pd", "Pd", "Pd", "Si", "Pd", "Si", "Si", "Si", "Si", "Pd", "Pd", "Pd", "Pd", "Pd", "Pd", "Pd", "Pd", "Pd", "Pd", "Si", "Si", "Si", "Si", "Si", "Pd", "Pd", "Pd", "Pd", "Pd", "Pd", "Pd", "Pd", "Pd", "Pd", "Si", "Si", "Si", "Si", "Si", "Pd", "Pd", "Pd", "Pd", "Pd", "Si", "Si", "Si", "Si", "Si", "Pd", "Pd", "Pd", "Pd", "Pd", "Pd", "Pd", "Pd", "Pd", "Pd", "Pd", "Pd", "Pd", "Pd", "Pd", "Si", "Si", "Si", "Si", "Si", "Pd", "Pd", "Pd", "Pd", "Pd", "Pd", "Pd", "Pd", "Pd", "Pd", "Si", "Si", "Si", "Si", "Si"], "cartesian_positions_angstrom": [[-0.917, 5.553, -14.922], [-3.592, 8.232, -14.897], [1.663, 3.0, -14.802], [-6.084, 10.705, -14.821], [-8.721, 13.378, -14.755], [-3.509, 5.648, -14.06], [-0.897, 3.053, -13.751], [-8.611, 10.808, -13.778], [-11.22, 13.435, -13.617], [-6.036, 8.226, -13.575], [-6.869, 12.551, -13.359], [-1.737, 7.346, -13.524], [0.763, 4.799, -13.279], [-1.899, 9.787, -13.322], [-9.525, 15.148, -13.228], [3.268, 4.654, -13.154], [-4.369, 9.909, -13.229], [0.67, 7.232, -13.251], [-4.443, 12.336, -13.181], [-7.088, 14.99, -13.116], [-1.274, 5.521, -12.061], [-3.494, 7.855, -12.008], [1.315, 2.839, -11.914], [-6.266, 10.77, -11.759], [-8.458, 12.941, -11.531], [-4.061, 5.103, -11.534], [-1.714, 2.27, -11.238], [-9.278, 10.353, -11.256], [-6.971, 6.996, -11.183], [-8.988, 15.746, -11.008], [-11.16, 13.182, -10.879], [-6.199, 12.66, -10.106], [2.093, 4.251, -10.002], [-2.287, 8.867, -10.039], [-6.526, 9.121, -9.801], [-1.98, 4.468, -9.777], [-8.688, 12.996, -8.774], [-12.886, 12.78, -8.504], [-4.349, 8.648, -8.383], [-0.008, 8.601, -8.433], [0.137, 4.225, -8.22], [-8.591, 8.688, -8.191], [-8.667, 10.963, -6.905], [-8.637, 14.994, -6.923], [-4.332, 6.458, -6.895], [-4.308, 10.781, -6.814], [0.014, 1.978, -6.883], [0.007, 6.475, -6.857], [-2.16, 10.797, -5.344], [-6.478, 10.797, -5.344], [2.16, 6.478, -5.344], [-2.16, 6.478, -5.344], [-10.797, 10.797, -5.344], [2.16, 2.16, -5.344], [-6.478, 8.638, -3.818], [-6.478, 12.957, -3.818], [-2.16, 4.319, -3.818], [-2.16, 8.638, -3.818], [-10.797, 12.957, -3.818], [2.16, 4.319, -3.818], [0.0, 8.638, -2.29], [-4.319, 8.638, -2.29], [-8.638, 17.276, -2.29], [0.0, 4.319, -2.29], [-4.319, 12.957, -2.29], [-8.638, 12.957, -2.29], [-4.319, 6.478, -0.764], [-4.319, 10.797, -0.764], [0.0, 2.16, -0.764], [0.0, 6.478, -0.764], [-8.638, 10.797, -0.764], [-8.638, 15.116, -0.764], [2.16, 6.478, 0.764], [-2.16, 6.478, 0.764], [-10.797, 10.797, 0.764], [2.16, 2.16, 0.764], [-2.16, 10.797, 0.764], [-6.478, 10.797, 0.764], [-2.16, 4.319, 2.29], [-2.16, 8.638, 2.29], [-10.797, 12.957, 2.29], [2.16, 4.319, 2.29], [-6.478, 8.638, 2.29], [-6.478, 12.957, 2.29], [-8.638, 17.276, 3.818], [0.0, 4.319, 3.818], [-4.319, 12.957, 3.818], [-8.638, 12.957, 3.818], [0.0, 8.638, 3.818], [-4.319, 8.638, 3.818], [0.0, 2.16, 5.344], [0.0, 6.478, 5.344], [-8.638, 10.797, 5.344], [-8.638, 15.116, 5.344], [-4.319, 6.478, 5.344], [-4.319, 10.797, 5.344], [-10.799, 10.779, 6.865], [2.16, 2.077, 6.808], [-2.144, 10.816, 6.914], [-6.48, 10.765, 6.874], [2.159, 6.568, 6.873], [-2.163, 6.562, 6.882], [2.167, 4.275, 8.201], [-6.514, 12.941, 8.381], [-2.225, 4.43, 8.431], [-10.739, 12.936, 8.396], [-6.486, 8.66, 8.463], [-1.989, 8.673, 8.49], [4.293, 4.297, 9.741], [0.06, 4.379, 9.745], [-4.218, 8.692, 9.892], [-4.403, 13.024, 9.95], [-8.607, 12.964, 10.006], [-4.216, 4.308, 10.268], [-0.582, 2.156, 11.102], [-8.662, 15.241, 11.466], [-4.427, 10.85, 11.44], [-8.925, 10.799, 11.583], [1.282, 6.1, 11.539], [-4.037, 6.701, 11.646], [-6.385, 7.412, 12.58], [0.288, 7.843, 12.945], [-11.002, 11.24, 12.909], [-1.721, 5.085, 13.217], [-6.779, 10.428, 13.168], [-9.534, 13.342, 13.357], [0.793, 2.595, 13.325], [-2.392, 8.299, 13.32], [-9.357, 16.028, 13.848], [1.144, 5.362, 13.928], [-4.118, 10.703, 14.032], [-6.698, 13.144, 14.083], [-6.602, 8.337, 15.125], [-9.185, 10.875, 15.163], [-4.039, 5.641, 15.119], [-11.732, 13.424, 15.13], [0.443, 7.536, 15.332], [-1.421, 3.087, 15.174], [-7.302, 15.302, 15.309], [3.112, 4.968, 15.317], [-4.701, 12.759, 15.358], [-2.129, 10.211, 15.434], [-1.246, 5.846, 15.775], [-3.841, 8.403, 15.754], [1.367, 3.213, 15.836], [-6.453, 11.02, 15.852], [-8.982, 13.601, 15.913], [-9.036, 16.144, 16.839], [1.306, 5.766, 16.819], [-1.308, 8.372, 16.853], [-3.913, 10.985, 16.889], [-6.45, 13.572, 16.919], [-8.158, 11.85, 17.312], [-10.755, 14.447, 17.289], [-0.399, 4.09, 17.23], [-2.999, 6.669, 17.173], [-5.578, 9.272, 17.254], [-10.673, 11.961, 17.583], [-0.3, 1.557, 17.55], [-2.888, 4.169, 17.526], [-5.504, 6.791, 17.541], [-8.076, 9.368, 17.581], [-8.44, 14.18, 18.893], [1.954, 3.802, 18.834], [-0.641, 6.412, 18.824], [-3.233, 9.075, 18.86], [-5.857, 11.623, 18.895], [-5.95, 14.122, 19.175], [-8.512, 16.672, 19.115], [1.856, 6.314, 19.081], [-0.727, 8.921, 19.106], [-3.361, 11.547, 19.157], [-8.635, 11.407, 19.59], [-11.222, 13.978, 19.572], [-0.832, 3.612, 19.507], [-3.44, 6.249, 19.472], [-6.032, 8.842, 19.54], [-9.355, 13.268, 21.088], [1.029, 2.893, 21.035], [-1.57, 5.503, 20.984], [-4.181, 8.102, 21.007], [-6.77, 10.685, 21.085], [-6.934, 13.098, 21.102], [-9.511, 15.688, 21.049], [0.863, 5.316, 20.998], [-1.76, 7.928, 20.994], [-4.355, 10.526, 21.079], [-11.051, 11.554, 21.108], [-0.68, 1.191, 21.081], [-3.282, 3.795, 20.95], [-5.885, 6.395, 20.966], [-8.47, 8.978, 21.035], [-8.63, 11.397, 22.6], [-11.204, 13.983, 22.579], [-0.849, 3.648, 22.483], [-3.452, 6.217, 22.463], [-6.053, 8.819, 22.554], [-5.944, 14.111, 23.026], [-8.514, 16.679, 22.975], [1.871, 6.32, 22.9], [-0.77, 8.942, 22.896], [-3.349, 11.517, 22.984], [-8.444, 14.184, 23.289], [1.938, 3.789, 23.221], [-0.634, 6.464, 23.139], [-3.288, 8.972, 23.201], [-5.848, 11.606, 23.295], [-10.648, 11.99, 24.598], [-0.289, 1.58, 24.504], [-2.944, 4.15, 24.381], [-5.489, 6.786, 24.466], [-8.065, 9.356, 24.562], [-8.17, 11.883, 24.898], [-10.719, 14.461, 24.879], [-0.354, 4.045, 24.746], [-3.052, 6.804, 24.727], [-5.513, 9.235, 24.856]]}}], "notes_on_the_results": {"notes": ["at electron barriers under 0.11 eV the Fermi level is inside r²SCAN's own conduction band, whose electrons may hold the barrier up", "the search could add or remove atoms at the chemical potentials given, as if from a reservoir, and the interface energy includes what that gained; had the two crystals been their only source, with pure elements left over, the same cells would give 1.37 J/m², or less if those elements reacted in turn"]}, "run_times": ["structure search with the learned potential PET-MAD, 3 runs (190 to 218 atoms): 1,082 to 1,713 s each on 16 vCPUs (AMD EPYC).", "r²SCAN relaxation in our DFT code, 3 runs (190 to 218 atoms): 229 to 745 s each on 60 vCPUs (Intel Xeon).", "r²SCAN single point in our DFT code (218 atoms): 595 s on 60 vCPUs (AMD EPYC).", "r²SCAN single point in our DFT code, 2 runs (190 to 217 atoms): 340 to 411 s each on 60 vCPUs (Intel Xeon)."]}